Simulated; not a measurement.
{"formula": "C3H5N5", "space_group": "P2_1/c", "property": "effective masses", "method": {"name": "r²SCAN+rVV10 without spin–orbit coupling or phonons, as the bare bands' conductivity masses, averaged over each edge's carriers at 300 K", "program": "The DFT code and BoltzTraP2 26.3.1"}, "notes": ["A carrier's mass is the harmonic mean over directions.", "The distance to the next band is the least at one k-point, among the states within 0.1 eV of the edge.", "Values are capped at 50 mₑ. A heavier mass is only rough, and the interpolation's noise can make it far too light.", "Coordinates of k are in the reciprocal axes of the conventional cell.", "The remaining notes are on the crystal's structure and ground state.", "In a crystal of molecules, the gap in r²SCAN+rVV10 was typically 35 to 45% narrower than by G₀W₀ in our tests."], "structure": {"cell": {"a": 9.838, "b": 3.546, "c": 12.776, "beta": 100.03}, "sites": [["C", "4e", 0.1295, 0.209, 0.1299], ["C", "4e", 0.2969, 0.1748, 0.028], ["C", "4e", 0.3364, 0.547, 0.6958], ["H", "4e", 0.037, 0.7619, 0.7943], ["H", "4e", 0.0598, 0.5604, 0.9219], ["H", "4e", 0.2708, 0.171, 0.3724], ["H", "4e", 0.4055, 0.6772, 0.7619], ["H", "4e", 0.4344, 0.1448, 0.9244], ["N", "4e", 0.0027, 0.1867, 0.641], ["N", "4e", 0.1694, 0.2141, 0.5372], ["N", "4e", 0.2109, 0.0377, 0.2134], ["N", "4e", 0.3383, 0.2286, 0.9355], ["N", "4e", 0.3873, 0.0102, 0.1078]], "relaxed_in": "r²SCAN+rVV10", "starting_structure": "a measured one from the Crystallography Open Database"}, "values": {"electron_mass_mₑ": 5.6, "electron_masses_by_direction_mₑ": {"along b": 3.4, "along a": 4.6, "normal to the ab plane": "over 50"}, "electron_density_of_states_mass_mₑ": 7.1, "effective_density_of_conduction_states_at_300_K_per_cm3": 4.8e+20, "conduction_bottom_at": "zone-boundary point k = (0, 0.5, 0)", "distance_to_the_next_conduction_band_eV": 0.0, "hole_mass_mₑ": 6.5, "hole_masses_by_direction_mₑ": {"along b": 2.8, "at 11° from c": 13, "at 11° from the normal to the bc plane": 39}, "hole_density_of_states_mass_mₑ": 6.9, "effective_density_of_valence_states_at_300_K_per_cm3": 4.5e+20, "valence_top_at": "zone-boundary point k = (0.5, 0, 0)", "distance_to_the_next_valence_band_eV": 0.0}, "ground_state": {"method": "r²SCAN+rVV10", "program": "dft", "energy_above_hull_meV_per_atom": 47, "magnetic_order": "none"}, "notes_on_the_results": {"notes": ["Electrons, whose edge lies at the zone-boundary point k = (0, 0.5, 0): 3.36 mₑ along b, 4.57 along a and 68 normal to the ab plane, with a harmonic mean of 5.65. Their density-of-states mass, with all bands and valleys, is 7.14 mₑ. Two bands meet at the edge, to within 5 meV.", "The remaining notes are on the crystal's structure and ground state.", "Its volume ends 6% smaller than in the measured structure from which it began. The calculation leaves out thermal and zero-point expansion."], "on_the_method": {"known_error": "We have no test on crystals of molecules or on bands as narrow as its electrons' and holes', whose masses depend strongly on the functional, and whose real carriers often hop as small polarons."}}, "run_times": {"this_property": ["r²SCAN+rVV10 single point with band energies, 5 runs (52 atoms, 24 k-points): from 5 s (bands at 5 k-points) to 46 s (bands at 320 k-points) on 16 vCPUs (Intel Xeon), summing to 2.0 min.", "BoltzTraP2, band interpolation and Boltzmann transport (52 atoms, 12 bands, 227 irreducible k-points): 6 s on 4 vCPUs (Intel Xeon).", "Together these used 32 vCPU-minutes."]}}